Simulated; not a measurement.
{"formula": "AgPd4Te8", "space_group": "F-43m", "property": "optical response and colour of a metal", "method": {"name": "r²SCAN+rVV10", "program": "dft", "known_error": "In our tests on 21 metals, its reflectance near 633 nm missed the measured one by 4 percentage points in the median, but by 19 to 28 in copper, TiN and AuAl₂, and in an earlier test by 38 in VN."}, "notes": ["The spectrum is that of independent particles, without local fields or spin–orbit coupling. The free electrons' damping isn't calculated, but taken as 0.1 eV. The transitions between bands are smeared by 0.1 eV, and their lifetimes, which would smooth peaks and dips, are left out.", "A reflectance is a flat surface's at normal incidence, and the colour is that of its mirror reflection in daylight. They and ε are means over polarisations. The film is free-standing and has that mean ε, and the sunlight is AM1.5G. The sphere is far smaller than the wavelength, and a value for a range is a mean over photon energy. The dip is the lowest clear local minimum from 390 to 750 nm, and its place is only rough.", "The lowest plasmon is taken as the first energy at which ε₁ rises through zero with an ε₂ under 2, or under 5 if that zero is sharp. The strongest peak of energy loss can lie far higher. Over 8 eV ε₁ often grazes zero, so the plasmon can be many eV wide, and another zero could have counted. Its energy hasn't been tested against measurement."], "values": {"unscreened_plasma_energy_of_free_electrons_eV": 2.88, "lowest_plasmon_eV": 16.4, "interband_onset_eV": null, "reflectance_percent": {"450 nm": 51, "550 nm": 53, "633 nm": 49, "650 nm": 50}, "permittivity_at_633_nm": {"ε1": -0.24, "ε2": 15}, "dip_in_reflectance": {"wavelength_nm": 620, "reflectance_percent": 49}, "interband_ε2": {"0.5 eV": 22, "0.75 eV": 31, "1 eV": 24, "1.25 eV": 30, "1.5 eV": 26, "2 eV": 15, "3 eV": 9.2, "5 eV": 3.8}, "plasmonic_quality_−ε1/ε2_at_633_nm": 0.02, "colour_CIELAB": {"L*": 77, "a*": -2, "b*": 0, "C*": 2}, "sunlight_absorbed_by_an_opaque_piece_percent": 45, "daylight_through_a_10_nm_film_percent": 29, "absorption_of_a_small_sphere_in_water_um2_per_um3": {"400 to 700 nm": 21, "700 to 1350 nm": 5.5}, "mean_interband_ε2_from_800_to_2500_nm": 28}, "structure": {"cell": {"a": 11.26}, "sites": [["Ag", "4a", 0, 0, 0], ["Pd", "16e", 0.3777, 0.3777, 0.3777], ["Te", "16e", 0.1384, 0.1384, 0.1384], ["Te", "16e", 0.6158, 0.6158, 0.6158]], "relaxed_in": "r²SCAN+rVV10", "starting_structure": "a calculated one from the Alexandria database"}, "ground_state": {"method": "r²SCAN+rVV10", "program": "dft", "energy_above_hull_meV_per_atom": 83, "magnetic_order": "none"}, "notes_on_the_results": {"notes": ["The mean ε₁ first rises through zero at 0.54 eV, but with an ε₂ of 28 that is too damped to count as a plasmon. The lowest zero that is sharp, or has little loss, is the plasmon at 16.40 eV.", "Up to 8 eV, the mean ε₂ of the transitions between bands has local peaks of 33 at 0.8 eV and 7.2 at 5.7 eV. It is already over 1 at 0.3 eV, the lowest energy that is looked at, so no onset is given. A clear window, in which it stays under 1 just above the plasmon, is looked for only where the plasmon lies under 5 eV.", "Between 0.5 and 5 eV, a small sphere of it in water absorbs with its most prominent peak at 3.65 eV, where its cross-section for each volume is 94 μm² per μm³ and ε is −2.3 + 3.8i. The sphere's plasmon needs ε₁ near −3.5 and a small ε₂."]}, "run_times": {"this_property": ["r²SCAN+rVV10 single point with independent-particle optics (13 atoms, 6×6×6 k-mesh, 231 bands, k·p interpolation between the k-points): 2.9 min on 4 vCPUs (Intel Xeon)."]}}